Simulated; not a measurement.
{"series": "Ions by the loss of NMe2 from Si(NMe2)(OMe)ₙ, in the gas", "what_changes": "the number of OMe ligands, n", "about": "These values are gathered from the members' own records, and the series may have further members that aren't given here. A pair of members is compared in the methods that have both. The methods disagree on it if two put it in opposite orders, each by more than any stated margin, and it's otherwise too close to tell if one is within that margin. Signs are counted likewise. A percentage is null where the mean size is within the margin. Agreement between methods doesn't show that they're right.", "quantities": [{"quantity": "the threshold at 0 K of dissociative attachment, with the electron on what is lost, in eV", "methods_and_checks": ["A threshold is the least energy that an electron has to bring for the parts at rest, with no barrier or resonance calculated, and a negative one means that the step gives out energy. Single points in PySCF, in a triple-zeta basis with diffuse functions (quadruple zeta for CCSD(T)), on ωB97X-D3(BJ) structures, with a shared spin–orbit shift and, unless the value is vertical, zero-point energy. A member may never have been made. Each ion has the lowest form that any start reached. Other isomers weren't searched for, and may lie lower. Thresholds of attachment aren't checked against measurements."], "members": [{"member": "e⁻ + Si(NMe2) → Si + NMe2⁻", "ωB97M-V": 3.47, "PBE0-D3(BJ)": 3.46, "r²SCAN-D4": 3.4, "B2GP-PLYP-D3(BJ)": 3.47, "CCSD(T)": 3.43}, {"member": "e⁻ + Si(NMe2)(OMe) → Si(OMe) + NMe2⁻", "ωB97M-V": 3.53, "PBE0-D3(BJ)": 3.41, "r²SCAN-D4": 3.33, "B2GP-PLYP-D3(BJ)": 3.49, "CCSD(T)": 3.5}, {"member": "e⁻ + Si(NMe2)(OMe)2 → Si(OMe)2 + NMe2⁻", "ωB97M-V": 1.3, "PBE0-D3(BJ)": 1.57, "r²SCAN-D4": 1.6, "B2GP-PLYP-D3(BJ)": 1.5, "CCSD(T)": 1.45}, {"member": "e⁻ + Si(NMe2)(OMe)3 → Si(OMe)3 + NMe2⁻", "ωB97M-V": 3.99, "PBE0-D3(BJ)": 3.76, "r²SCAN-D4": 3.59, "B2GP-PLYP-D3(BJ)": 3.9}], "agreement": {"margin": 0.05, "all methods": {"on_each_member's_sign": {"agree": 4, "disagree": 0}, "on_each_pair's_order": {"agree": 5, "disagree": 1}}, "PBE0-D3(BJ) against ωB97M-V": {"on_each_member's_sign": {"agree": 4, "disagree": 0}, "on_each_pair's_order": {"agree": 5, "disagree": 0, "too_close_to_tell": 1}, "mean_difference": -0.0225, "mean_absolute_difference_as_percent_of_the_mean_size": 5.1, "mean_absolute_difference_in_changes_between_members_as_percent_of_their_mean_size": 19.8}, "r²SCAN-D4 against ωB97M-V": {"on_each_member's_sign": {"agree": 4, "disagree": 0}, "on_each_pair's_order": {"agree": 5, "disagree": 1}, "mean_difference": -0.0925, "mean_absolute_difference_as_percent_of_the_mean_size": 7.9, "mean_absolute_difference_in_changes_between_members_as_percent_of_their_mean_size": 27.4}, "B2GP-PLYP-D3(BJ) against ωB97M-V": {"on_each_member's_sign": {"agree": 4, "disagree": 0}, "on_each_pair's_order": {"agree": 5, "disagree": 0, "too_close_to_tell": 1}, "mean_difference": 0.0175, "mean_absolute_difference_as_percent_of_the_mean_size": 2.7, "mean_absolute_difference_in_changes_between_members_as_percent_of_their_mean_size": 11.2}, "CCSD(T) against ωB97M-V": {"on_each_member's_sign": {"agree": 3, "disagree": 0}, "on_each_pair's_order": {"agree": 3, "disagree": 0}, "mean_difference": 0.0267, "mean_absolute_difference_as_percent_of_the_mean_size": 2.7, "mean_absolute_difference_in_changes_between_members_as_percent_of_their_mean_size": 8.5}}}, {"quantity": "the threshold at 0 K of dissociative ionisation, in eV", "methods_and_checks": ["A threshold is the least energy that an electron has to bring for the parts at rest, with no barrier or resonance calculated, and a negative one means that the step gives out energy. Single points in PySCF, in a triple-zeta basis with diffuse functions (quadruple zeta for CCSD(T)), on ωB97X-D3(BJ) structures, with a shared spin–orbit shift and, unless the value is vertical, zero-point energy. A member may never have been made. Each ion has the lowest form that any start reached. Other isomers weren't searched for, and may lie lower. The check that follows covers only the members that are marked as within it. On 16 measured thresholds of dissociative ionisation (of halomethanes, three hydrides and three carbonyls), ωB97M-V is off by a mean of 0.25 eV (2.1%), which passes the limit of 3% that was set beforehand, as do its trends."], "members": [{"member": "e⁻ + Si(NMe2) → Si⁺ + NMe2 + 2 e⁻", "ωB97M-V": 11.83, "PBE0-D3(BJ)": 12.06, "r²SCAN-D4": 12.09, "B2GP-PLYP-D3(BJ)": 11.94, "CCSD(T)": 12.06}, {"member": "e⁻ + Si(NMe2)(OMe) → Si(OMe)⁺ + NMe2 + 2 e⁻", "ωB97M-V": 10.03, "PBE0-D3(BJ)": 10.16, "r²SCAN-D4": 10.1, "B2GP-PLYP-D3(BJ)": 10.1, "CCSD(T)": 10.22}, {"member": "e⁻ + Si(NMe2)(OMe)2 → Si(OMe)2⁺ + NMe2 + 2 e⁻", "ωB97M-V": 10.36, "PBE0-D3(BJ)": 10.39, "r²SCAN-D4": 10.27, "B2GP-PLYP-D3(BJ)": 10.39, "CCSD(T)": 10.56}, {"member": "e⁻ + Si(NMe2)(OMe)3 → Si(OMe)3⁺ + NMe2 + 2 e⁻", "ωB97M-V": 10.41, "PBE0-D3(BJ)": 10.32, "r²SCAN-D4": 10.21, "B2GP-PLYP-D3(BJ)": 10.34}], "agreement": {"margin": 0.05, "all methods": {"on_each_member's_sign": {"agree": 4, "disagree": 0}, "on_each_pair's_order": {"agree": 5, "disagree": 0, "too_close_to_tell": 1}}, "PBE0-D3(BJ) against ωB97M-V": {"on_each_member's_sign": {"agree": 4, "disagree": 0}, "on_each_pair's_order": {"agree": 5, "disagree": 0, "too_close_to_tell": 1}, "mean_difference": 0.075, "mean_absolute_difference_as_percent_of_the_mean_size": 1.1, "mean_absolute_difference_in_changes_between_members_as_percent_of_their_mean_size": 19.4}, "r²SCAN-D4 against ωB97M-V": {"on_each_member's_sign": {"agree": 4, "disagree": 0}, "on_each_pair's_order": {"agree": 5, "disagree": 0, "too_close_to_tell": 1}, "mean_difference": 0.01, "mean_absolute_difference_as_percent_of_the_mean_size": 1.5, "mean_absolute_difference_in_changes_between_members_as_percent_of_their_mean_size": 28.3}, "B2GP-PLYP-D3(BJ) against ωB97M-V": {"on_each_member's_sign": {"agree": 4, "disagree": 0}, "on_each_pair's_order": {"agree": 5, "disagree": 0, "too_close_to_tell": 1}, "mean_difference": 0.035, "mean_absolute_difference_as_percent_of_the_mean_size": 0.7, "mean_absolute_difference_in_changes_between_members_as_percent_of_their_mean_size": 10.6}, "CCSD(T) against ωB97M-V": {"on_each_member's_sign": {"agree": 3, "disagree": 0}, "on_each_pair's_order": {"agree": 3, "disagree": 0}, "mean_difference": 0.207, "mean_absolute_difference_as_percent_of_the_mean_size": 1.9, "mean_absolute_difference_in_changes_between_members_as_percent_of_their_mean_size": 2.2}}}, {"quantity": "the threshold at 0 K of dissociative attachment, with the electron on what remains, in eV", "methods_and_checks": ["A threshold is the least energy that an electron has to bring for the parts at rest, with no barrier or resonance calculated, and a negative one means that the step gives out energy. Single points in PySCF, in a triple-zeta basis with diffuse functions (quadruple zeta for CCSD(T)), on ωB97X-D3(BJ) structures, with a shared spin–orbit shift and, unless the value is vertical, zero-point energy. A member may never have been made. Each ion has the lowest form that any start reached. Other isomers weren't searched for, and may lie lower. Thresholds of attachment aren't checked against measurements."], "members": [{"member": "e⁻ + Si(NMe2) → Si⁻ + NMe2", "ωB97M-V": 2.66, "PBE0-D3(BJ)": 2.42, "r²SCAN-D4": 2.27, "B2GP-PLYP-D3(BJ)": 2.68, "CCSD(T)": 2.54}, {"member": "e⁻ + Si(NMe2)(OMe) → Si(OMe)⁻ + NMe2", "ωB97M-V": 3.64, "PBE0-D3(BJ)": 3.24, "r²SCAN-D4": 3.09, "B2GP-PLYP-D3(BJ)": 3.57, "CCSD(T)": 3.55}, {"member": "e⁻ + Si(NMe2)(OMe)3 → Si(OMe)3⁻ + NMe2", "ωB97M-V": 2.92, "PBE0-D3(BJ)": 2.85, "r²SCAN-D4": 2.77, "B2GP-PLYP-D3(BJ)": 3.06}], "agreement": {"margin": 0.05, "all methods": {"on_each_member's_sign": {"agree": 3, "disagree": 0}, "on_each_pair's_order": {"agree": 3, "disagree": 0}}, "PBE0-D3(BJ) against ωB97M-V": {"on_each_member's_sign": {"agree": 3, "disagree": 0}, "on_each_pair's_order": {"agree": 3, "disagree": 0}, "mean_difference": -0.237, "mean_absolute_difference_as_percent_of_the_mean_size": 7.7, "mean_absolute_difference_in_changes_between_members_as_percent_of_their_mean_size": 33.7}, "r²SCAN-D4 against ωB97M-V": {"on_each_member's_sign": {"agree": 3, "disagree": 0}, "on_each_pair's_order": {"agree": 3, "disagree": 0}, "mean_difference": -0.363, "mean_absolute_difference_as_percent_of_the_mean_size": 11.8, "mean_absolute_difference_in_changes_between_members_as_percent_of_their_mean_size": 40.8}, "B2GP-PLYP-D3(BJ) against ωB97M-V": {"on_each_member's_sign": {"agree": 3, "disagree": 0}, "on_each_pair's_order": {"agree": 3, "disagree": 0}, "mean_difference": 0.03, "mean_absolute_difference_as_percent_of_the_mean_size": 2.5, "mean_absolute_difference_in_changes_between_members_as_percent_of_their_mean_size": 21.4}, "CCSD(T) against ωB97M-V": {"on_each_member's_sign": {"agree": 2, "disagree": 0}, "on_each_pair's_order": {"agree": 1, "disagree": 0}, "mean_difference": -0.105, "mean_absolute_difference_as_percent_of_the_mean_size": 3.3, "mean_absolute_difference_in_changes_between_members_as_percent_of_their_mean_size": 3.1}}}]}